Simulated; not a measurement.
{"formula": "Y12Mn5C15", "space_group": "P-62m", "property": "plasma frequency and Fermi velocity", "method": {"name": "r²SCAN", "program": "The DFT code and BoltzTraP2 26.3.1", "known_error": "In our tests on 28 metals, its plasma frequencies missed the measured ones by 13% in the median and were mostly too high, most of all in the magnets Fe and FeSn, at 1.7 and 2.6 times the measured."}, "notes": ["BoltzTraP2 interpolated the bands from 294 irreducible k-points. The sums over the Fermi surface are at 300 K, without spin–orbit coupling. The plasma frequency is Drude's, unscreened. All electrons are taken to have one mean free path λ, which isn't calculated. Correlations that make electrons heavier are left out.", "These are the figures of the magnetic order that is given, and can change much with that order.", "The remaining notes are on the crystal's structure and ground state.", "r²SCAN can give a metal moments that are too large, or that the real one lacks, and can choose the wrong order."], "values": {"plasma_frequency_eV": 1.47, "rms_fermi_velocity_1e5_m_per_s": 1.94, "resistivity_times_mean_free_path_1e-16_ohm_m2": 48.4, "lowest_plasma_frequency_eV": 1.22, "highest_plasma_frequency_eV": 1.86, "resistivity_times_mean_free_path_along_best_axis_1e-16_ohm_m2": 28.7, "resistivity_times_mean_free_path_along_worst_axis_1e-16_ohm_m2": 73.7, "spin_polarisation_of_current_percent": -29}, "structure": {"cell": {"a": 10.496, "c": 5.066}, "sites": [["Y", "3f", 0.2071, 0, 0], ["Y", "3f", 0.5714, 0, 0], ["Y", "6k", 0.1854, 0.455, 0.5], ["Mn", "2c", "1/3", "2/3", 0], ["Mn", "3g", 0.8462, 0, 0.5], ["C", "3g", 0.205, 0, 0.5], ["C", "3g", 0.5453, 0, 0.5], ["C", "3g", 0.6731, 0, 0.5], ["C", "6j", 0.1976, 0.4784, 0]], "relaxed_in": "r²SCAN", "starting_structure": "a calculated one from the Materials Project"}, "ground_state": {"method": "r²SCAN", "program": "dft", "energy_above_hull_meV_per_atom": 0, "magnetic_order": "ferrimagnetic"}, "notes_on_the_results": {"notes": ["The plasma frequency is 1.22 eV in the ab plane and 1.86 along c, with a root mean square of 1.47.", "The resistivity times λ is 73.7 × 10⁻¹⁶ Ω m² in the ab plane and 28.7 along c, with a harmonic mean of 48.4.", "The mean plasma frequency is 0.87 eV for the majority spin and 1.18 eV for the minority spin, which add in squares. In these sums the two spins have 0.11 and 0.22 states per eV and atom, with root-mean-square velocities of 1.97 and 1.92 × 10⁵ m/s. With one relaxation time, the current's spin polarisation is 29%, in favour of the minority spin."]}, "run_times": {"this_property": ["r²SCAN single point with band energies, 7 runs (32 atoms, 250 k-points, spin-polarised): from 57 s (bands at 25 k-points) to 6.1 min (bands at 320 k-points) on 16 vCPUs, summing to 25 min.", "BoltzTraP2, band interpolation and Boltzmann transport, 4 runs (32 atoms, 19 bands): from 3 s (25 irreducible k-points) to 6 s (120 irreducible k-points) on 4 vCPUs (Intel Xeon), summing to 16 s.", "Together these used 6.7 vCPU-hours."]}}